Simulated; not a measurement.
{"formula": "Mg5Pt", "space_group": "Cmcm", "property": "electric field gradients and quadrupole couplings", "method": {"name": "r²SCAN", "program": "dft", "known_error": "These runs use's own PAW data, which differ from the ground state's."}, "notes": ["The gradients are for atoms at rest. Vzz is the tensor's principal value of largest size. A coupling is the size of eQVzz/h, for the isotope's tabulated quadrupole moment Q (Stone, IAEA, INDC(NDS)-0833, 2021). A site's number counts its element's sites in the structure's order.", "Spin–orbit coupling is left out, which can move the gradients at and beside Pt. In our tests it moved some heavy elements' by next to nothing, and Bi's in Bi₂Se₃ by over half.", "We haven't compared a gradient at Pt with measurement, so the known error doesn't cover it."], "caution": "Some of these results are doubtful; see the notes after them.", "values": {"sites": {"Mg1": {"Vzz_1e21_V_per_m2": -1.1, "asymmetry": 0.72, "isotope": "25Mg", "quadrupole_coupling_size_MHz": 5.28, "highest_NQR_line_MHz": 1.46}, "Mg2": {"Vzz_1e21_V_per_m2": 1.46, "asymmetry": 0.21, "isotope": "25Mg", "quadrupole_coupling_size_MHz": 7.0, "highest_NQR_line_MHz": 2.08}, "Mg3": {"Vzz_1e21_V_per_m2": -0.98, "asymmetry": 0.31, "isotope": "25Mg", "quadrupole_coupling_size_MHz": 4.71, "highest_NQR_line_MHz": 1.39}, "Mg4": {"Vzz_1e21_V_per_m2": -0.97, "asymmetry": 0.6, "isotope": "25Mg", "quadrupole_coupling_size_MHz": 4.69, "highest_NQR_line_MHz": 1.33}, "Pt": {"Vzz_1e21_V_per_m2": -11.6, "asymmetry": 0.74, "Vzz_axis": "along b (towards a neighbouring Mg)"}}}, "structure": {"cell": {"a": 3.658, "b": 16.846, "c": 8.206}, "sites": [["Mg", "4a", 0, 0, 0], ["Mg", "4c", 0, 0.3738, 0.25], ["Mg", "4c", 0, 0.5806, 0.25], ["Mg", "8f", 0, 0.1864, 0.0538], ["Pt", "4c", 0, 0.7525, 0.25]], "relaxed_in": "r²SCAN", "starting_structure": "a calculated one from the Alexandria database"}, "ground_state": {"method": "r²SCAN", "program": "dft", "energy_above_hull_meV_per_atom": 79, "magnetic_order": "none"}, "notes_on_the_results": {"notes": ["At Pt, a coarser mesh of k-points changes the gradient by 7%.", "By Löwdin's projections in the DFT code, Pt's d orbitals hold 9.57 electrons, and dxy + dx²−y² − (dxz + dyz)/2 − dz² is +0.02, with z along the axis of Vzz. These counts move charge from anions to cations, so they compare only between sites with like neighbours, and to about 0.03 electron. A positive imbalance makes Vzz more positive, but uneven p orbitals, which aren't counted, often outweigh it.", "The gradient at Pt is what is left of large parts that cancel.", "At Mg1, Mg2, Mg3 and Mg4, a coarser mesh of k-points may change the gradient by up to a quarter, or by 0.04 × 10²¹ V/m² where it is small."]}, "run_times": {"this_property": ["r²SCAN single point with electric field gradients (12 atoms, 800 k-points): 59 s on 4 vCPUs (Intel Xeon).", "r²SCAN single point with electric field gradients on a coarser k-mesh as a check (12 atoms, 360 k-points): 59 s on 4 vCPUs (Intel Xeon).", "r²SCAN single point (12 atoms, 360 k-points): 12 s on 16 vCPUs (Intel Xeon).", "Together these used 11 vCPU-minutes."]}}